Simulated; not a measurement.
{"material": "Hf0.5Zr0.5O2 with Ni on 9.38% of the cation sites and compensating vacancies on 4.69% of the O sites, stress-free", "series": ["Hf0.5Zr0.5O2 with 3 X on cation sites and 3 anion vacancies, in a cell of 32 formula units, stress-free: the element X changes", "Hf0.5Zr0.5O2 with n Ni on cation sites and n anion vacancies, in a cell of 32 formula units, stress-free: the number n changes", "Fluorite oxides with 3 Ni on cation sites and 3 anion vacancies, in a cell of 32 formula units, stress-free: the host changes"], "method": "Plane-wave PAW DFT in our DFT code, with static nuclei, in a neutral periodic cell of 32 formula units, Zr15Hf14Ni3O61. Structures were searched with the learned potential PET-MAD, which also proposed the steps, and relaxed on r²SCAN+rVV10's forces at the k-point (¼, ¼, ¼). Values in r²SCAN, PBEsol and LDA are each relaxed again in that functional, on its own lattice, and HSE06's are single points on the r²SCAN+rVV10 structures. Energies, gaps and charges are taken on four k-points that include Γ, after a search for lower electronic states, which also tries spin in the main method, and in the others if the gap is narrow. A gap is between the last filled and the first empty level there, a defect's included. The smooth cutoff is centred at 570 eV, or 510 eV in HSE06. The cell's edges are free and its angles held, but for the monoclinic phase's own. The polar phase's long axis is a, its polar and spacer layers alternate along b, and its polar axis is c. Space groups are those of the pure oxides. Each phase was tested for a plateau by relaxing its atoms further, towards 0.001 eV/Å, and then its cell if they moved, and any fall of over 0.5 meV per formula unit was kept. The cations are in one fixed quasi-random arrangement. The moments of Ni start high and parallel, and there is no Hubbard U. The search for lower states seldom changes that order, though opposed moments can lie lower, and by unlike amounts in different structures. Coordinations are Hoppe's effective ones, with their weighted bond lengths. PET-MAD tried each compensating vacancy or guest anion on each site in turn, separately in each stress-free phase. With several such vacancies that reaches only a few of their arrangements, so a phase's lowest one may lie several to tens of meV per formula unit under the one that is given. The search for the tetragonal phase leans against forms in which Hf and Zr lose their eighth bond, and of two searches for a sevenfold phase, one that keeps it whole is preferred to one that half collapses. Two cells' levels are lined up by the mean electrostatic potential at their O atoms. There is no vibrational, surface or interface energy.", "known_errors": ["The checks against measurements give mean differences, for r²SCAN+rVV10 unless another method is named. Our marks were set beforehand. A value's is in brackets, and changes between compositions or stresses have to be within 50% of their size, with 80% going the right way.", "The polar phase's lattice constants, against measured ones of HfO2 with Ce, Y or Zr and of ZrO2: 0.6% off on 16 values (mark 1%). This met our marks.", "The HSE06 gap, against a film of Hf0.5Zr0.5O2: 6% too high on 1 value (mark 10%). This met our marks.", "The tetragonal phase's energy over the monoclinic's at 0 K, against the heats of that change in hot HfO2 and ZrO2: 28% too high on 2 values (mark 30%); the change is 98% off. This missed our marks.", "Whether the dopants with which one lab found a high remanent polarisation (Y, La, Sr, Ba, Nd, Sm and Er) favour polar over monoclinic HfO2, at 6.25%, more than those with a low one (Al, Ga, In, Mg, Co and Ni): 42 of 42 pairs go the right way. This met our marks. The order within either group wasn't tested.", "Which way HfO2's phases move with more Y, Sr, Ba, Mg or Ce, against experiment: 5 of 6 go the right way. This met our marks. The wrong one is Mg's.", "Other dopants weren't checked, nor the effects of vacancies or strain.", "VASP's r²SCAN+rVV10 differs by 6% on 23 energies (of 36 meV per formula unit on average).", "In undoped crystals, on 33 energies (of 47 meV per formula unit on average), the differences from the RPA are 6% for r²SCAN+rVV10, 33% for r²SCAN, 13% for PBEsol, 35% for LDA and 50% for HSE06.", "A doped cell's stress-free phases are searched twice, the second time harder. So a lower form may remain.", "Another quasi-random arrangement of the dopants changed 84 energies between phases by 24% on average, and 28 meV per formula unit at most."], "doubts": ["Some of these results are doubtful; see the notes after them."], "lowest_of_these": {"r²SCAN+rVV10": "monoclinic", "r²SCAN": "monoclinic", "HSE06": "monoclinic"}, "r²SCAN+rVV10_over_the_polar_phase_in_two_other_quasi_random_arrangements_searched_once_meV_per_formula_unit": [{"monoclinic": -12.3, "antipolar": -13.0, "tetragonal": -29.2}, {"monoclinic": -64.1, "antipolar": -39.7, "tetragonal": -61.2}], "phases": {"polar orthorhombic (Pca2₁)": {"search": "PET-MAD relaxed 331 starts, of which 218 kept this phase, and r²SCAN+rVV10 refined 17.", "r²SCAN+rVV10": {"a_b_c_A": [5.211, 5.034, 5.064], "volume_per_cation_site_A3": 33.21, "by_element": {"Ni": {"coordination": 4.9, "bond_A": 2.052, "bader_charge_e": 1.3}, "Hf": {"coordination": 6.4, "bond_A": 2.114, "bader_charge_e": 2.71}, "Zr": {"coordination": 6.6, "bond_A": 2.139, "bader_charge_e": 2.69}, "O": {"coordination": 3.4, "bond_A": 2.121, "bader_charge_e": -1.35}}, "mean_anion_shifts_from_fluorite_A": {"tetragonal_along_a": 0.31, "polar_along_c": 0.237, "antipolar_along_c": 0.251}, "moment_muB": 6.0}, "r²SCAN": {"a_b_c_A": [5.228, 5.047, 5.079]}, "gap_eV": {"r²SCAN+rVV10": 1.88, "r²SCAN": 1.93, "HSE06": 3.97}, "lowest_sites_found": [{"what": "anion vacancy", "bonded_sites": ["Hf", "Hf", "Ni"], "nearest_dopant_A": 2.2, "nearest_vacancy_A": 2.8}, {"what": "anion vacancy", "bonded_sites": ["Hf", "Ni", "Zr"], "nearest_dopant_A": 2.0, "nearest_vacancy_A": 3.0}, {"what": "anion vacancy", "bonded_sites": ["Hf", "Hf", "Ni", "Ni"], "nearest_dopant_A": 2.1, "nearest_vacancy_A": 2.8}]}, "monoclinic (P2₁/c)": {"search": "PET-MAD relaxed 211 starts, of which 211 kept this phase, and r²SCAN+rVV10 refined 18.", "r²SCAN+rVV10": {"a_b_c_A": [5.294, 5.125, 5.161], "angles_deg": [90.0, 90.0, 99.5], "volume_per_cation_site_A3": 34.53, "by_element": {"Ni": {"coordination": 5.1, "bond_A": 2.055, "bader_charge_e": 1.3}, "Hf": {"coordination": 6.5, "bond_A": 2.117, "bader_charge_e": 2.71}, "Zr": {"coordination": 6.4, "bond_A": 2.124, "bader_charge_e": 2.67}, "O": {"coordination": 3.4, "bond_A": 2.117, "bader_charge_e": -1.34}}, "moment_muB": 6.0}, "r²SCAN": {"a_b_c_A": [5.314, 5.144, 5.168], "angles_deg": [90.0, 90.0, 99.6]}, "gap_eV": {"r²SCAN+rVV10": 2.12, "r²SCAN": 2.18, "HSE06": 4.26}, "last_filled_and_first_empty_levels'_shifts_from_the_polar_phase_eV": {"HSE06": [-0.14, 0.15]}, "lowest_sites_found": [{"what": "anion vacancy", "bonded_sites": ["Hf", "Ni", "Zr"], "nearest_dopant_A": 2.1, "nearest_vacancy_A": 2.8}, {"what": "anion vacancy", "bonded_sites": ["Hf", "Ni", "Zr"], "nearest_dopant_A": 2.0, "nearest_vacancy_A": 2.8}, {"what": "anion vacancy", "bonded_sites": ["Hf", "Ni", "Zr"], "nearest_dopant_A": 2.1, "nearest_vacancy_A": 6.4}]}, "antipolar orthorhombic (Pbca)": {"search": "PET-MAD relaxed 211 starts, of which 203 kept this phase, and r²SCAN+rVV10 refined 17.", "r²SCAN+rVV10": {"a_b_c_A": [5.19, 5.018, 5.082], "volume_per_cation_site_A3": 33.09, "by_element": {"Ni": {"coordination": 5.1, "bond_A": 2.05, "bader_charge_e": 1.3}, "Hf": {"coordination": 6.6, "bond_A": 2.12, "bader_charge_e": 2.71}, "Zr": {"coordination": 6.6, "bond_A": 2.142, "bader_charge_e": 2.68}, "O": {"coordination": 3.4, "bond_A": 2.125, "bader_charge_e": -1.35}}, "moment_muB": 6.0}, "r²SCAN": {"a_b_c_A": [5.202, 5.034, 5.096]}, "gap_eV": {"r²SCAN+rVV10": 1.47, "r²SCAN": 1.52, "HSE06": 3.92}, "last_filled_and_first_empty_levels'_shifts_from_the_polar_phase_eV": {"HSE06": [-0.25, -0.3]}, "lowest_sites_found": [{"what": "anion vacancy", "bonded_sites": ["Ni", "Zr", "Zr"], "nearest_dopant_A": 2.1, "nearest_vacancy_A": 4.7}, {"what": "anion vacancy", "bonded_sites": ["Hf", "Ni", "Zr"], "nearest_dopant_A": 2.0, "nearest_vacancy_A": 3.4}, {"what": "anion vacancy", "bonded_sites": ["Hf", "Hf", "Ni", "Ni"], "nearest_dopant_A": 2.2, "nearest_vacancy_A": 3.4}]}, "tetragonal (P4₂/nmc)": {"search": "PET-MAD relaxed 227 starts, of which 212 kept this phase, and r²SCAN+rVV10 refined 15.", "r²SCAN+rVV10": {"a_b_c_A": [5.051, 5.056, 5.12], "volume_per_cation_site_A3": 32.69, "by_element": {"Ni": {"coordination": 5.3, "bond_A": 2.073, "bader_charge_e": 1.32}, "Hf": {"coordination": 6.7, "bond_A": 2.129, "bader_charge_e": 2.72}, "Zr": {"coordination": 6.7, "bond_A": 2.152, "bader_charge_e": 2.68}, "O": {"coordination": 3.5, "bond_A": 2.138, "bader_charge_e": -1.35}}, "moment_muB": 6.0, "rms_shift_from_the_pure_phase_A": 0.28, "share_of_Hf_and_Zr_with_eight_bonds_of_those_that_vacancies_allow": 0.61}, "r²SCAN": {"a_b_c_A": [5.065, 5.068, 5.14]}, "gap_eV": {"r²SCAN+rVV10": 2.76, "r²SCAN": 2.76, "HSE06": 4.81}, "last_filled_and_first_empty_levels'_shifts_from_the_polar_phase_eV": {"HSE06": [-0.01, 0.83]}, "lowest_sites_found": [{"what": "anion vacancy", "bonded_sites": ["Hf", "Hf", "Zr", "Zr"], "nearest_dopant_A": 4.0, "nearest_vacancy_A": 5.2}, {"what": "anion vacancy", "bonded_sites": ["Hf", "Hf", "Ni", "Zr"], "nearest_dopant_A": 2.1, "nearest_vacancy_A": 5.2}, {"what": "anion vacancy", "bonded_sites": ["Hf", "Hf", "Ni", "Zr"], "nearest_dopant_A": 2.1, "nearest_vacancy_A": 5.7}]}, "non-polar orthorhombic (Pbcn)": {"search": "PET-MAD relaxed 523 starts, of which 87 kept this phase, and r²SCAN+rVV10 refined 9.", "not_found": "In r²SCAN+rVV10 it relaxed to a structure nearer to the polar phase. It ended 0.22 Å rms from the pure polar phase, with 0 atoms over 0.7 Å from its sites, and 17% of the way to another variant of it. That end lies at +25.6 meV per formula unit from the polar phase."}}, "r²SCAN+rVV10_structure_of_the_polar_phase": {"cell_A": [[10.423, 0.0, 0.0], [0.0, 10.067, 0.0], [0.0, 0.0, 10.127]], "fractional_positions": {"Ni": "0.0238 0.9895 0.0251; 0.2308 0.5165 0.2368; 0.5399 0.5128 0.5208", "Hf": "0.0154 0.0089 0.4926; 0.9813 0.2379 0.7451; 0.0030 0.5155 0.5073; 0.9853 0.7354 0.2529; 0.2700 0.2271 0.4997; 0.2575 0.7478 0.5124; 0.4917 0.2460 0.2613; 0.4829 0.2438 0.7508; 0.5133 0.5097 0.9969; 0.4920 0.7452 0.2432; 0.7324 0.0120 0.7503; 0.7675 0.2395 0.9966; 0.7685 0.2418 0.4944; 0.7686 0.7464 0.0006", "Zr": "0.9878 0.2401 0.2373; 0.0184 0.5108 0.0010; 0.9812 0.7525 0.7605; 0.2342 0.0102 0.2470; 0.2258 0.0080 0.7527; 0.2497 0.2375 0.9862; 0.2370 0.5078 0.7412; 0.2629 0.7441 0.9982; 0.5113 0.0120 0.0004; 0.5182 0.9990 0.4980; 0.4853 0.7361 0.7455; 0.7416 0.0109 0.2403; 0.7258 0.5072 0.2497; 0.7348 0.5068 0.7545; 0.7621 0.7412 0.5007", "O": "0.1332 0.1363 0.1191; 0.1229 0.1546 0.3721; 0.1298 0.1406 0.6176; 0.1197 0.1535 0.8625; 0.0956 0.3954 0.1675; 0.0788 0.3994 0.6537; 0.1817 0.4104 0.9155; 0.1293 0.6528 0.1277; 0.1347 0.6151 0.3824; 0.1280 0.6453 0.6292; 0.1166 0.6420 0.8750; 0.0660 0.9095 0.2046; 0.1883 0.9168 0.4340; 0.0645 0.9101 0.6717; 0.1780 0.9072 0.9272; 0.3804 0.1419 0.1304; 0.3773 0.0996 0.3794; 0.3816 0.1051 0.6236; 0.3634 0.1042 0.8761; 0.3433 0.3571 0.3555; 0.3224 0.3420 0.6600; 0.4230 0.3440 0.9280; 0.3836 0.6038 0.1390; 0.3819 0.6056 0.6029; 0.3670 0.6058 0.8715; 0.3248 0.8521 0.1699; 0.4265 0.8200 0.4239; 0.3132 0.8370 0.6828; 0.4342 0.8407 0.9278; 0.6344 0.1472 0.1243; 0.6188 0.1413 0.3741; 0.6325 0.1461 0.6218; 0.6100 0.1461 0.8749; 0.5575 0.4072 0.1713; 0.6627 0.3945 0.4191; 0.5661 0.4106 0.6924; 0.6799 0.4102 0.9336; 0.6325 0.6447 0.1232; 0.6084 0.6414 0.3728; 0.6366 0.6444 0.6293; 0.6161 0.6474 0.8769; 0.5682 0.9136 0.1792; 0.6839 0.9086 0.4267; 0.5627 0.9090 0.6775; 0.6810 0.9156 0.9323; 0.8833 0.1029 0.1153; 0.8711 0.1058 0.3697; 0.8825 0.1044 0.6170; 0.8551 0.1221 0.8593; 0.8210 0.3418 0.1754; 0.9395 0.3459 0.4202; 0.8220 0.3478 0.6634; 0.9317 0.3480 0.9189; 0.8833 0.6017 0.1289; 0.8618 0.6029 0.3777; 0.8828 0.6094 0.6303; 0.8645 0.6091 0.8794; 0.8177 0.8335 0.1856; 0.9406 0.8299 0.4368; 0.8120 0.8431 0.6814; 0.9298 0.8439 0.9344"}}, "notes_on_the_results": {"doubts": ["The search for electronic states lowered the antipolar phase by 0.15 eV a cell in PBEsol. The lower energy is used, but the atoms weren't relaxed again in that state.", "In the antipolar phase our DFT code warned of lost_moment.", "The cell's net moment differs between the antipolar phase and the polar phase, at 4 against 6 μB in PBEsol and 4 against 6 μB in LDA, so the energy between them includes a change of spins.", "The cell that is listed as tetragonal is so only on average. It has distorted with the cell's own period, and only 61% of the Hf and Zr that could have eight bonds keep them. An undistorted tetragonal phase would lie higher."]}, "run_times": ["one phase's search with PET-MAD, and its r²SCAN+rVV10 relaxations in our DFT code, 20 runs (93 atoms): 1,368 to 7,889 s each on 8 vCPUs (AMD EPYC, Intel Xeon).", "tighter r²SCAN+rVV10 relaxations of the phases in our DFT code, 12 runs (93 atoms): 109 to 613 s each on 8 vCPUs (AMD EPYC, Intel Xeon).", "r²SCAN+rVV10 single points in our DFT code, with a search for lower electronic states and Bader charges (93 atoms): 6,733 s on 8 vCPUs (Intel Xeon).", "the phases, bands and saddle relaxed again in r²SCAN, in our DFT code, with steps from PET-MAD (93 atoms): 4,517 s on 8 vCPUs (AMD EPYC).", "tighter r²SCAN relaxations of the phases in our DFT code (93 atoms): 2,136 s on 8 vCPUs (Intel Xeon).", "r²SCAN single points in our DFT code, with a search for lower electronic states (93 atoms): 2,898 s on 8 vCPUs (Intel Xeon).", "the phases, bands and saddle relaxed again in PBEsol, in our DFT code, with steps from PET-MAD (93 atoms): 7,507 s on 8 vCPUs (Intel Xeon).", "tighter PBEsol relaxations of the phases in our DFT code (93 atoms): 1,544 s on 8 vCPUs (Intel Xeon).", "PBEsol single points in our DFT code, with a search for lower electronic states (93 atoms): 2,878 s on 8 vCPUs (Intel Xeon).", "the phases, bands and saddle relaxed again in LDA, in our DFT code, with steps from PET-MAD (93 atoms): 8,687 s on 8 vCPUs (Intel Xeon).", "tighter LDA relaxations of the phases in our DFT code (93 atoms): 307 s on 8 vCPUs (AMD EPYC).", "LDA single points in our DFT code, with a search for lower electronic states (93 atoms): 1,242 s on 8 vCPUs (Intel Xeon).", "HSE06 single points in our DFT code, with a search for lower electronic states (93 atoms): 9,898 s on 16 vCPUs (AMD EPYC).", "r²SCAN+rVV10 single points in our DFT code, with a search for lower electronic states, 2 runs (93 atoms): 311 to 1,171 s each on 16 vCPUs (AMD EPYC, Intel Xeon).", "HSE06 single points in our DFT code, with a search for lower electronic states (93 atoms): 36 s on one H100."]}